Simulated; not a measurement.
{"step": "CH3CH2CH* → CH3CH2C* + H*", "face": "Rh(111)", "about": "Part of a network of reactions for the thermal atomic layer deposition of Rh on itself. The slab was cut from the crystal at rev-vdW-DF2's lattice (a = 3.811 Å), and is 6.6 Å thick, with its lowest 50% of atoms held. In rev-vdW-DF2's tests of this slab with Cl, CO and an adatom, a finer k-mesh than the energies' moved an energy of adsorption by up to 0.01 eV (0.6%), a wider cell (where the site was the same) by 0.04 eV (2.1%), and more held layers by 0.06 eV (3.0%), where the percentages are of those energies' mean size. The clean slab has no moment in rev-vdW-DF2, but r²SCAN+rVV10 has a magnetic state that is 3 meV an atom lower, which isn't used.", "method": "Plane-wave PAW DFT in our DFT code. rev-vdW-DF2 made the structures and vibrations, from starts that learned potentials proposed, and r²SCAN+rVV10, optB88-vdW and RPBE are single points on those structures. optB88-vdW is close kin to rev-vdW-DF2, so their agreement shows little, and RPBE has no dispersion, so it binds large fragments too weakly. A star marks what is adsorbed. Each fragment is alone in its cell on a clean face, where a film that grows is crowded and rough. Energies are electronic, with no zero-point energy unless they say so. The slab is Rh64, with its lowest 32 atoms held, in a cell of 1.01 nm² by 25 Å, with a dipole correction. Its k-mesh is 2×2 shifted for structures and 3×3 shifted for energies, which are extrapolated from a Gaussian smearing of 0.2 eV. Each energy had a search for lower electronic states. rev-vdW-DF2's also tested for a magnet, and the other methods have spin only where it found one. Wavenumbers are with the slab held still, so by the reduced mass the stretch of a bond to one of its atoms is too low, by up to about half where that atom is much the lighter. Reactants and products are each at their lowest found, and apart, from runs that aren't among those timed here. Atoms count as bonded within 1.22 times the sum of their covalent radii plus 0.1 Å, and hollows of different stacking aren't told apart.", "search": "The learned potential PET-MAD began 18 scans and 40 guesses with the bonds half made, and refined the lowest, which it also tried at 24 other places. Another learned potential climbed from 32 copies of the lowest tops. DFT tried 3 of the lowest paths, and a lower one may exist. Moves between sites and conformers are taken to be faster than the step. One calculator jumped between all these structures, which is the likely cause of any warning on its trajectory's energy.", "known_errors": ["Against 15 barriers of small molecules on Ru, Rh, Ir and NiAl, derived from measurements (three are those of functionals that match molecular beams, one of them RPBE), the mean absolute error was 0.41 eV (46% of the mean size) in rev-vdW-DF2, 0.50 (55%) in r²SCAN+rVV10, 0.35 (39%) in optB88-vdW and 0.16 (18%) in RPBE. On average rev-vdW-DF2 put the 7 from the gas 0.56 eV (77%) too low, the 5 splittings on the surface 0.29 eV (31%) too low and the 3 recombinations 0.28 eV (22%) too high. In rev-vdW-DF2, 29 differences between them of over 0.2 eV (0.87 on average) were 58% off, and 86% had the right sign. So rev-vdW-DF2 missed our pass mark (0.2 eV and 25%, with differences under 50% off and 85% right in sign). RPBE met it. Trends between faces are barely tested. No measured case had a halogen, a precursor or a large ligand, or was on Mo or a silicide.", "A random 162 steps were searched again on PET-MAD alone, about three times as hard and from another seed. In rev-vdW-DF2 its top was over 0.1 eV lower (about 14% of a typical barrier) in 24, and that much higher in 11. Only 10 of the lower ones were converged saddles that lead to the products, and those were at most 0.5 eV lower.", "As a test of the program alone, VASP made r²SCAN+rVV10 single points on the same structures for 1099 steps of smaller fragments without spin. Its barriers differed from our DFT code's by a mean 0.004 eV (0.6% of their mean size), and by at most 0.03."], "outcome": "The top is a saddle that was converged on DFT's forces, with a negative curvature along its mode. DFT relaxations from its two sides gave the structures before and after it. Those could stop at 0.05 eV/Å, so either may be a shelf and no true minimum.", "top_above_the_reactants_eV": {"rev-vdW-DF2": 0.02, "r²SCAN+rVV10": 0.02, "optB88-vdW": 0.04, "RPBE": 0.04, "range": "0.02 eV, of values near zero (0.02 eV without RPBE)"}, "reaction_energy_eV": {"rev-vdW-DF2": -0.76, "r²SCAN+rVV10": -0.83, "optB88-vdW": -0.74, "RPBE": -0.69, "range": "0.14 eV, 19% of their mean size (0.09 eV without RPBE)", "signs": "agree"}, "rates": {"about": "By transition-state theory, at kT/h over the highest in free energy of the top and the two sides, with no tunnelling, diffusion or count of equivalent paths. Where two fragments meet, a constant is per site, and is to be multiplied by both coverages. The adsorbate's atoms vibrate harmonically on a rigid slab, with imaginary modes and those under 50 cm⁻¹ raised to that, which understates the entropy of what is loosely bound.", "°C": [200, 300, 400], "forward": {"rev-vdW-DF2_zero_point_change_to_the_top_eV": -0.06, "rev-vdW-DF2_prefactor_over_the_top_at_300_°C_per_s": "6.0e+12", "log10_rate_constant_per_s": {"rev-vdW-DF2": [13.0, 13.1, 13.1], "r²SCAN+rVV10": [13.0, 13.1, 13.1], "optB88-vdW": [12.9, 13.0, 13.0], "RPBE": [13.0, 13.0, 13.0], "range": [0.1, 0.1, 0.1], "range_without_RPBE": [0.1, 0.1, 0.1]}}, "backward": {"rev-vdW-DF2_zero_point_change_to_the_top_eV": 0.0, "rev-vdW-DF2_prefactor_over_the_top_at_300_°C_per_s": "8.5e+12", "log10_rate_constant_per_s": {"rev-vdW-DF2": [4.4, 6.0, 7.1], "r²SCAN+rVV10": [3.7, 5.4, 6.6], "optB88-vdW": [4.6, 6.1, 7.1], "RPBE": [5.1, 6.5, 7.5], "range": [1.4, 1.1, 0.9], "range_without_RPBE": [0.9, 0.7, 0.5]}}}, "in_rev-vdW-DF2": {"apart": {"CH3CH2CH*": "C to 3 Rh; H to 1 Rh", "CH3CH2C*": "C to 3 Rh", "H*": "H to 3 Rh"}, "along_the_path": {"before": {"eV_against_the_top_on_the_structures_mesh": -0.01, "parting_C1–H2_Å": 1.26, "bonded": "C to 3 Rh; H to 1 Rh"}, "top": {"eV_against_the_top_on_the_structures_mesh": 0.0, "parting_C1–H2_Å": 1.41, "bonded": "C to 3 Rh; H to 1 Rh"}, "after": {"eV_against_the_top_on_the_structures_mesh": -0.74, "parting_C1–H2_Å": 3.16, "bonded": "C to 3 Rh; H to 3 Rh"}}, "at_the_top": {"bonds_to_the_slab_Å": {"C1–Rh(s)": [2.01, 2.02, 2.1], "H2–Rh(s)": [1.64]}, "own_bonds_Å": {"C1–C3": 1.51, "C3–H4": 1.11, "C3–H5": 1.1, "C3–C6": 1.53, "C6–H7": 1.1, "C6–H8": 1.1, "C6–H9": 1.1}, "bader_charge_e": -0.16, "bader_charges_e": {"C1": -0.32, "H2": 0.01, "C3": 0.06, "H4": 0.02, "H5": 0.03, "C6": 0.03, "H7": -0.0, "H8": 0.01, "H9": 0.01}, "work_function_eV": {"clean": 5.43, "with_it": 4.85}, "d_band_centre_of_the_bonded_atoms_when_clean_eV": -1.77, "largest_move_of_a_slab_atom_Å": 0.12, "wavenumbers_cm-1": "341i 56 77 184 235 253 360 380 501 612 771 907 1018 1042 1049 1222 1258 1356 1402 1436 1443 1931 2909 2936 2951 3005 3020", "structure_Å": "C1 0.00 0.00 1.41; H2 -1.19 0.69 1.72; C3 0.35 -0.23 2.87; H4 0.47 0.75 3.36; H5 1.33 -0.73 2.90; C6 -0.69 -1.07 3.61; H7 -1.68 -0.59 3.59; H8 -0.79 -2.07 3.15; H9 -0.40 -1.20 4.66; Rh(s) -0.06 -1.52 0.09; Rh(s) -1.43 0.82 0.11; Rh(s) 1.29 0.81 0.10"}}, "run_times": ["a search for a fragment's poses with the learned potential PET-MAD (73 atoms): 275 s on 16 vCPUs (AMD EPYC).", "a search for a step's saddles with the learned potential PET-MAD (73 atoms): 389 s on 16 vCPUs (AMD EPYC).", "rev-vdW-DF2 search for a saddle and its ends in our DFT code, with the learned potential PET-MAD choosing the steps (73 atoms): 672 s on 16 vCPUs (AMD EPYC).", "rev-vdW-DF2 relaxation of a slab in our DFT code (64 atoms): 27 s on 16 vCPUs (AMD EPYC).", "rev-vdW-DF2 single point on a slab in our DFT code, with a search for lower electronic states, 3 runs (64 to 73 atoms): 18 to 261 s each on 16 vCPUs (AMD EPYC).", "r²SCAN+rVV10 single point on a slab in our DFT code, with a search for lower electronic states, 2 runs (64 to 73 atoms): 101 to 149 s each on 16 vCPUs (AMD EPYC).", "optB88-vdW single point on a slab in our DFT code, with a search for lower electronic states, 2 runs (64 to 73 atoms): 40 to 75 s each on 16 vCPUs (AMD EPYC).", "RPBE single point on a slab in our DFT code, with a search for lower electronic states, 2 runs (64 to 73 atoms): 29 to 36 s each on 16 vCPUs (AMD EPYC).", "searches for saddles and their ends with a learned potential, and not DFT (73 atoms): 21 s on one shared H100.", "rev-vdW-DF2 force constants of an adsorbate by finite differences in our DFT code, 2 runs (73 atoms): 307 to 386 s each on 16 vCPUs (AMD EPYC)."]}